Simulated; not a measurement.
{"formula": "CaSc4Ir5", "space_group": "P4/mmm", "property": "Mössbauer parameters", "of": {"nucleus": "193Ir"}, "method": {"name": "r²SCAN", "program": "dft", "known_error": "These runs use's own PAW data, which differ from the ground state's."}, "notes": ["Spin–orbit coupling is left out, which can move the gradients at and beside Ir. In our tests it moved some heavy elements' by next to nothing, and Bi's in Bi₂Se₃ by over half."], "caution": "Some of these results are doubtful; see the notes after them.", "structure": {"cell": {"a": 3.22, "c": 16.516}, "sites": [["Ca", "1a", 0, 0, 0], ["Sc", "2g", 0, 0, 0.2062], ["Sc", "2g", 0, 0, 0.4023], ["Ir", "1d", 0.5, 0.5, 0.5], ["Ir", "2h", 0.5, 0.5, 0.1179], ["Ir", "2h", 0.5, 0.5, 0.3074]], "relaxed_in": "r²SCAN", "starting_structure": "a calculated one from the Alexandria database"}, "values": {"sites": {"Ir1": {"isomer_shift_mm_per_s": 1.04, "quadrupole_splitting_mm_per_s": -0.16, "Vzz_1e21_V_per_m2": -1.01, "asymmetry": 0, "Vzz_axis": "along c"}, "Ir2": {"isomer_shift_mm_per_s": 1.15, "quadrupole_splitting_mm_per_s": 0.86, "Vzz_1e21_V_per_m2": 5.56, "asymmetry": 0, "Vzz_axis": "along c"}, "Ir3": {"isomer_shift_mm_per_s": 1.04, "quadrupole_splitting_mm_per_s": 0.04, "Vzz_1e21_V_per_m2": 0.23, "asymmetry": 0, "Vzz_axis": "along c"}}, "mean_isomer_shift_mm_per_s": 1.08}, "ground_state": {"method": "r²SCAN", "program": "dft", "energy_above_hull_meV_per_atom": 44, "magnetic_order": "none"}, "notes_on_the_results": {"notes": ["The parameters are for atoms at rest. Velocities are for the γ ray of 73 keV. The splitting has the sign of eQVzz, for the ground level's tabulated quadrupole moment Q of +751 mb (Stone, IAEA, INDC(NDS)-0833, 2021). A site's number counts its element's sites in the structure's order.", "At Ir1, a coarser mesh of k-points changes the quadrupole splitting by 0.03 mm/s.", "At Ir3, a coarser mesh of k-points changes the quadrupole splitting by 0.01 mm/s.", "By Löwdin's projections in the DFT code, Ir1's d orbitals hold 8.13 electrons, and dxy + dx²−y² − (dxz + dyz)/2 − dz² is −0.01, with z along the axis of Vzz; Ir2's d orbitals hold 8.18 electrons, and dxy + dx²−y² − (dxz + dyz)/2 − dz² is −0.02, with z along the axis of Vzz; Ir3's d orbitals hold 8.13 electrons, and dxy + dx²−y² − (dxz + dyz)/2 − dz² is −0.01, with z along the axis of Vzz. These counts move charge from anions to cations, so they compare only between sites with like neighbours, and to about 0.03 electron. A positive imbalance makes Vzz more positive, but uneven p orbitals, which aren't counted, often outweigh it.", "The isomer shift is against Ir metal, from the density at the nucleus by a straight line that is fitted to the measured shifts of 7 sites. So few sites make the known error itself unsure, and five of them are complex ions, which we calculated in salts of our own choice."]}, "run_times": {"this_property": ["r²SCAN single point with electric field gradients (10 atoms, 2,352 k-points): 2.8 min on 4 vCPUs (Intel Xeon).", "r²SCAN single point with electric field gradients on a coarser k-mesh as a check (10 atoms, 1,176 k-points): 73 s on 4 vCPUs (Intel Xeon).", "r²SCAN single point (10 atoms, 484 k-points): 26 s on 4 vCPUs (AMD EPYC).", "Together these used 18 vCPU-minutes."]}}